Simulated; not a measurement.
{"formula": "YAcPuO6", "space_group": "P-31c", "property": "electric field gradients and quadrupole couplings", "method": {"name": "r²SCAN+U (U = 1 eV on Pu)", "program": "dft", "known_error": "In our tests on 74 crystals, none a known magnet or with a U, 83 quadrupole couplings lay typically 10% from the measured ones, but small ones can be far off, and in four salts with nearly degenerate d orbitals Fe's Mössbauer splittings were mostly 1.6 to 3 times too large."}, "notes": ["The gradients are for atoms at rest. Vzz is the tensor's principal value of largest size. A coupling is the size of eQVzz/h, for the isotope's tabulated quadrupole moment Q (Stone, IAEA, INDC(NDS)-0833, 2021).", "Spin–orbit coupling is left out, which can move the gradients at and beside Pu. In our tests it moved some heavy elements' by next to nothing, and Bi's in Bi₂Se₃ by over half.", "We haven't compared a gradient at Ac with measurement, so the known error doesn't cover it.", "The gradients are those of the magnetic state, whose order, uneven filling of the orbitals or slight distortion can give a site a gradient or an asymmetry that the structure's symmetry forbids. Where it makes a site's atoms differ, the largest is given. An NQR line leaves out the hyperfine field of that order, which would split it.", "The remaining notes are on the crystal's structure and ground state.", "With spin–orbit coupling a gap in r²SCAN+U is usually too narrow, so it needn't be nearer the real one than the gap without.", "r²SCAN+U can choose the wrong magnetic order, or give one to a crystal that really has none."], "caution": "The crystal's structure or ground state is in some doubt; see the notes after the results.", "values": {"sites": {"Y": {"Vzz_1e21_V_per_m2": 7.29, "asymmetry": 0.0}, "Ac": {"Vzz_1e21_V_per_m2": 2.51, "asymmetry": 0.0}, "Pu": {"Vzz_1e21_V_per_m2": null}, "O": {"Vzz_1e21_V_per_m2": 3.55, "asymmetry": 0.38, "Vzz_axis": "towards a neighbouring Pu", "isotope": "17O", "quadrupole_coupling_size_MHz": 2.2, "highest_NQR_line_MHz": 0.643}}}, "structure": {"cell": {"a": 5.788, "c": 10.296}, "sites": [["Y", "2c", "1/3", "2/3", 0.25], ["Ac", "2b", 0, 0, 0], ["Pu", "2d", "2/3", "1/3", 0.25], ["O", "12i", 0.0251, 0.3752, 0.641]], "relaxed_in": "r²SCAN+U (U = 1 eV on Pu)", "starting_structure": "a calculated one from the Alexandria database"}, "ground_state": {"method": "r²SCAN+U", "program": "dft", "energy_above_hull_meV_per_atom": 105, "magnetic_order": "ferromagnetic", "kind_of_order_is_decided_in_this_method": false}, "notes_on_the_results": {"notes": ["In 10²¹ V/m², Vzz comes out as +37.4 (asymmetry 0.00) at Pu. That isn't given as a value, since the f shell may be partly filled, and this calculation can't be relied on for which of its orbitals are filled.", "By Löwdin's projections, O's p orbital along the axis of Vzz holds 1.52 electrons, and the two across it 1.63 each on average. These counts move charge from anions to cations, so they compare only between sites with like neighbours, and to about 0.03 electron. In our tests an imbalance of under 0.2 electron followed the gradient poorly.", "The remaining notes are on the crystal's structure and ground state.", "The ground state's moments on plutonium are the spins alone, without the orbital moments that spin–orbit coupling brings. The real moments on plutonium, and their order, may be quite different, or they may vanish.", "The magnetic order is undecided, since the lowest states are too close to rank with confidence.", "The electrons with a U may settle in several states, and this is the lowest that a search found in this cell."]}, "run_times": {"this_property": ["r²SCAN+U single point with electric field gradients (18 atoms, 196 k-points, spin-polarised): 21 s on 16 vCPUs (Intel Xeon).", "r²SCAN+U single point (18 atoms, 196 k-points, spin-polarised): 20 s on 16 vCPUs (Intel Xeon).", "Together these used 11 vCPU-minutes."]}}